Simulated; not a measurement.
{"formula": "Ba6Pt2CuBr3", "space_group": "C2/m", "property": "plasma frequency and Fermi velocity", "method": {"name": "r²SCAN+rVV10", "program": "The DFT code and BoltzTraP2 26.3.1", "known_error": "In our tests on 28 metals, its plasma frequencies missed the measured ones by 13% in the median and were mostly too high, most of all in the magnets Fe and FeSn, at 1.7 and 2.6 times the measured."}, "notes": ["BoltzTraP2 interpolated the bands from 1080 irreducible k-points. The sums over the Fermi surface are at 300 K, without spin–orbit coupling. The plasma frequency is Drude's, unscreened. All electrons are taken to have one mean free path λ, which isn't calculated. Correlations that make electrons heavier are left out."], "structure": {"cell": {"a": 7.763, "b": 13.45, "c": 8.625, "beta": 107.48}, "sites": [["Ba", "4i", 0.2705, 0, 0.7838], ["Ba", "8j", 0.2436, 0.1714, 0.2168], ["Pt", "4g", 0, 0.3332, 0], ["Cu", "2a", 0, 0, 0], ["Br", "2d", 0, 0.5, 0.5], ["Br", "4h", 0, 0.1652, 0.5]], "relaxed_in": "r²SCAN+rVV10", "starting_structure": "a calculated one from the Alexandria database"}, "values": {"plasma_frequency_eV": 2.61, "rms_fermi_velocity_1e5_m_per_s": 3.77, "resistivity_times_mean_free_path_1e-16_ohm_m2": 28.1, "lowest_plasma_frequency_eV": 1.28, "highest_plasma_frequency_eV": 3.08, "resistivity_times_mean_free_path_along_best_axis_1e-16_ohm_m2": 20.3, "resistivity_times_mean_free_path_along_worst_axis_1e-16_ohm_m2": 99.3}, "ground_state": {"method": "r²SCAN+rVV10", "program": "dft", "energy_above_hull_meV_per_atom": 35, "magnetic_order": "none"}, "notes_on_the_results": {"notes": ["The plasma frequency is 3.08 eV along a, 3.05 along b and 1.28 normal to the ab plane, with a root mean square of 2.61. On their own k-mesh, these sums have 0.66 states per eV and atom at the Fermi level.", "The resistivity times λ is 20.3 × 10⁻¹⁶ Ω m² along a, 21.1 along b and 99.3 normal to the ab plane, with a harmonic mean of 28.1."]}, "run_times": {"this_property": ["r²SCAN+rVV10 single point with band energies, 7 runs (12 atoms, 108 k-points): from 13 s (bands at 55 k-points) to 2.0 min (bands at 1,080 k-points) on 16 vCPUs (Intel Xeon), summing to 5.3 min.", "BoltzTraP2, band interpolation and Boltzmann transport, 4 runs (12 atoms, 5 bands): from 2 s (55 irreducible k-points) to 5 s (1,080 irreducible k-points) on 4 vCPUs (Intel Xeon), summing to 12 s.", "Together these used 86 vCPU-minutes."]}}